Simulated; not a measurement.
{"material": "amorphous Cu₅₈Mo₄₂", "family": "amorphous metals", "design": {"base": "Cu", "second": "Mo", "second_percent": 42, "third": null, "third_percent": 0, "fourth": null, "fourth_percent": 0}, "nominal_atomic_percent": {"Cu": 58.0, "Mo": 42.0}, "method": "One cell of this glass, which learned potentials quenched from the melt and DFT then relaxed. One cell's values scatter about the glass's. So fast a quench leaves more disorder than a real glass has, and the composition may really crystallise or unmix. VASP then calculated the cells in r²SCAN at one k-point, without spin. A cell counts as relaxed if no force is over 0.15 eV/Å. For the moduli, our DFT code relaxed the atoms of this cell further, to a tolerance of 0.01 eV/Å, in r²SCAN at one k-point, at VASP's volume and with spin treated as in VASP. No atom moved by more than 0.14 Å. Our DFT code then relaxed the atoms again under each of six strains, at ±1%. A cell gives no moduli if an atom then moves by over 0.15 Å. One k-point is coarse for a metal, so a finer mesh could move the moduli either way. The moduli are Voigt's averages, an upper bound. Neighbours are counted within the mean of their solid-angle shells, and their means are over the atoms. The mean bond length averages each kind of bond's median. The formation energy is from the elements' crystals and molecules, whose runs had their own cutoff and k-meshes, with no correction.", "check_against_measurements": {"summary": "Against measurements on amorphous metals, this method's mean error, and its root-mean-square error in a change, were: density 3% high and 9% (31 cases); Young's modulus 9% low and 17% (58 cases, and 2 with no value). Over amorphous materials of all sorts, they were 1% high and 2% for 50 bond lengths, and 1% high and 13% for 53 coordination numbers. No formation energy or thermal conductivity was compared. Magnetisations were compared almost only for alloys rich in Fe, Co and Ni. The spins start parallel, so a dilute alloy can keep a moment here and really be no ferromagnet, as Co₄₅Y₅₅ did, with 0.12 T. Moduli for which DFT relaxed the atoms under strain, as here, weren't compared with measurements. In those that were, a learned potential proposed how the atoms shift, which relaxes them less fully, and so gives stiffer values. So this record's method is probably further below measured moduli, on average, than that comparison shows.", "properties": {"density": {"bar": "missed, with an error in a change of 9%, against a bar of 5.5% and 80% for predicting no change", "least_change_taken_as_resolved": "10%"}, "Young's modulus": {"bar": "unchecked", "least_change_taken_as_resolved": "22%"}}}, "caution": "Some of these results are doubtful; see the notes after them.", "atoms_in_the_cell": {"Cu": 58, "Mo": 42}, "density_g_per_cm3": 9.415, "youngs_modulus_gpa": 110.982, "mean_coordination": 12.62, "mean_bond_length_angstrom": 2.699, "formation_energy_ev_per_atom": 0.272, "bulk_modulus_gpa": 180.437, "shear_modulus_gpa": 39.708, "failures": [], "structure_from_the_learned_potential": {"cubic_cell_side_angstrom": 11.083, "positions_angstrom": {"Cu": [[6.736, 11.002, 1.694], [3.093, 7.581, 5.457], [9.725, 1.365, 0.071], [0.996, 7.97, 3.908], [5.202, 2.17, 1.377], [8.162, 1.068, 8.092], [4.92, 0.14, 0.116], [10.681, 0.458, 4.526], [1.578, 9.77, 5.456], [4.943, 9.265, 6.155], [7.875, 1.102, 5.408], [1.142, 1.781, 10.922], [8.889, 3.992, 0.732], [9.12, 2.859, 3.181], [9.959, 2.046, 6.124], [3.388, 7.074, 8.483], [4.39, 0.724, 3.174], [1.987, 0.597, 3.826], [5.418, 8.32, 8.266], [1.897, 4.013, 11.053], [7.325, 0.305, 10.365], [4.911, 3.152, 3.551], [7.479, 3.468, 4.895], [0.428, 1.024, 2.045], [3.883, 4.662, 9.568], [9.377, 8.392, 7.381], [5.382, 6.651, 6.493], [5.284, 10.543, 8.999], [7.737, 5.589, 6.545], [10.962, 9.905, 2.823], [9.126, 0.621, 2.389], [4.51, 3.284, 7.7], [6.107, 10.507, 4.315], [4.805, 9.48, 1.895], [5.511, 4.344, 5.787], [9.639, 4.347, 5.194], [6.758, 2.654, 7.141], [6.852, 1.66, 3.314], [8.598, 10.237, 4.175], [3.686, 0.126, 5.529], [3.335, 9.581, 3.845], [9.328, 10.488, 9.386], [8.025, 2.723, 9.817], [6.216, 0.088, 6.855], [7.47, 9.64, 8.226], [9.397, 10.759, 6.661], [7.597, 2.04, 1.049], [9.795, 6.652, 5.56], [6.346, 4.723, 8.368], [7.496, 7.139, 8.378], [11.04, 3.311, 1.457], [10.417, 9.061, 5.339], [3.708, 2.354, 10.571], [2.881, 0.685, 1.213], [3.968, 0.994, 7.691], [5.755, 1.903, 9.333], [8.296, 5.349, 9.836], [5.413, 1.777, 5.374]], "Mo": [[10.55, 3.584, 9.733], [9.074, 3.759, 7.745], [10.787, 5.734, 11.047], [2.101, 9.391, 1.374], [2.894, 2.943, 5.395], [7.442, 8.293, 5.635], [9.013, 9.577, 0.896], [10.922, 1.343, 8.593], [0.166, 7.724, 1.312], [6.864, 4.388, 2.375], [1.431, 5.282, 2.263], [7.296, 6.19, 4.115], [2.886, 9.546, 7.735], [3.022, 5.164, 6.694], [3.107, 7.268, 2.622], [2.059, 2.681, 8.461], [0.261, 10.351, 10.968], [1.186, 5.521, 4.806], [5.373, 7.888, 4.128], [0.656, 2.988, 4.21], [4.119, 4.674, 1.306], [8.269, 6.577, 1.108], [2.485, 2.892, 2.458], [0.538, 4.024, 6.917], [3.968, 5.418, 4.02], [9.437, 7.816, 3.305], [0.929, 7.356, 6.887], [1.46, 5.451, 8.935], [7.206, 8.677, 2.566], [10.136, 6.125, 8.18], [6.268, 4.197, 11.057], [5.59, 6.531, 10.17], [1.176, 8.136, 9.785], [9.461, 7.988, 10.055], [2.467, 10.976, 9.672], [1.413, 1.069, 6.621], [2.693, 6.554, 0.062], [5.549, 6.784, 1.605], [3.832, 8.827, 10.541], [0.42, 9.73, 7.981], [9.827, 5.415, 2.83], [6.759, 8.739, 10.747]]}}, "structure_relaxed_by_dft": {"cubic_cell_side_angstrom": 11.081, "positions_angstrom": {"Cu": [[6.662, 11.044, 1.682], [3.069, 7.563, 5.478], [9.707, 1.353, 0.095], [1.03, 7.961, 3.898], [5.223, 2.159, 1.362], [8.135, 1.053, 8.126], [4.795, 0.119, 0.127], [10.727, 0.382, 4.557], [1.601, 9.755, 5.488], [4.89, 9.236, 6.116], [7.908, 1.171, 5.483], [1.103, 1.812, 10.93], [8.908, 4.042, 0.712], [9.143, 2.81, 3.155], [10.068, 1.986, 6.151], [3.47, 7.049, 8.425], [4.402, 0.677, 3.131], [1.991, 0.59, 3.821], [5.454, 8.357, 8.241], [1.883, 4.058, 11.052], [7.333, 0.362, 10.398], [4.892, 3.146, 3.544], [7.506, 3.494, 4.934], [0.353, 1.083, 2.079], [3.906, 4.673, 9.575], [9.372, 8.354, 7.357], [5.318, 6.648, 6.492], [5.291, 10.598, 9.006], [7.731, 5.613, 6.515], [11.018, 9.925, 2.76], [9.064, 0.488, 2.399], [4.478, 3.296, 7.697], [6.132, 10.511, 4.329], [4.786, 9.419, 1.866], [5.508, 4.341, 5.771], [9.673, 4.322, 5.196], [6.691, 2.615, 7.215], [6.853, 1.663, 3.358], [8.599, 10.242, 4.315], [3.71, 0.112, 5.502], [3.292, 9.564, 3.801], [9.337, 10.459, 9.421], [8.026, 2.743, 9.835], [6.241, 11.074, 6.805], [7.492, 9.631, 8.29], [9.375, 10.728, 6.718], [7.639, 2.085, 1.107], [9.762, 6.669, 5.485], [6.312, 4.767, 8.326], [7.496, 7.147, 8.367], [11.048, 3.365, 1.454], [10.449, 9.048, 5.363], [3.653, 2.382, 10.638], [2.778, 0.712, 1.253], [4.025, 1.011, 7.651], [5.714, 1.983, 9.455], [8.279, 5.371, 9.803], [5.403, 1.793, 5.394]], "Mo": [[10.571, 3.587, 9.711], [9.03, 3.693, 7.697], [10.792, 5.782, 10.998], [2.154, 9.375, 1.246], [2.872, 2.897, 5.375], [7.406, 8.295, 5.621], [8.93, 9.43, 0.816], [10.835, 1.347, 8.653], [0.166, 7.722, 1.326], [6.888, 4.365, 2.411], [1.409, 5.33, 2.296], [7.305, 6.198, 4.089], [2.926, 9.555, 7.725], [3.019, 5.121, 6.73], [3.119, 7.265, 2.566], [2.082, 2.678, 8.505], [0.267, 10.355, 10.982], [1.095, 5.478, 4.782], [5.343, 7.883, 4.094], [0.625, 2.922, 4.18], [4.113, 4.653, 1.32], [8.238, 6.588, 1.06], [2.478, 2.917, 2.468], [0.557, 3.972, 6.926], [3.982, 5.436, 4.015], [9.437, 7.91, 3.298], [0.934, 7.278, 6.913], [1.466, 5.503, 8.935], [7.216, 8.742, 2.559], [10.055, 5.985, 8.032], [6.275, 4.207, 0.003], [5.65, 6.541, 10.188], [1.29, 8.191, 9.751], [9.605, 7.896, 9.96], [2.466, 11.081, 9.607], [1.485, 1.047, 6.661], [2.747, 6.554, 0.074], [5.603, 6.765, 1.62], [3.927, 8.779, 10.467], [0.432, 9.721, 7.989], [9.768, 5.439, 2.838], [6.632, 8.928, 10.806]]}}, "notes_on_the_results": {"known_limit": "A later test found that the cells of amorphous Cu₅₈Mo₄₂ have partly unmixed. On average, Cu is 76% of the atoms in a cell's richer half and 37% in the other, where a random mix would give about 66% and 50%. The means over the cells may therefore depend on their size, and needn't be a uniform film's."}, "run_times": ["tight r²SCAN relaxation in our DFT code, 6 runs (100 atoms): 31 to 74 s each on 16 vCPUs (AMD EPYC, Intel Xeon).", "r²SCAN relaxations in our DFT code at a strain of each sign, 28 runs (100 atoms): 65 to 250 s each on 16 vCPUs (AMD EPYC, Intel Xeon)."]}